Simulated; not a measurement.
{"step": "SiH2I2* → SiH2I* + I*", "covered_by": "N(CH3)2*, 5 in the cell, or 4.0 a nm²", "face": "tetragonal WSi₂(112)", "about": "Part of a network of reactions for the thermal atomic layer deposition of WSi2 on itself. The slab was cut from the crystal at rev-vdW-DF2's lattice (a = 3.226, c = 7.858 Å), and is 8.4 Å thick, with its lowest 57% of atoms held and Si outermost. In rev-vdW-DF2 it had the lowest surface energy of 19 endings of 9 low-index faces that aren't polar, each in its smallest cell, at chemical potentials midway between those of the film's equilibria with its two neighbouring solids. In rev-vdW-DF2's tests of this slab with Cl, CO and an adatom, a finer k-mesh than the energies' moved an energy of adsorption by up to 0.005 eV (0.3%), a wider cell (where the site was the same) by 0.04 eV (2.4%), and more held layers by 0.09 eV (5.5%), where the percentages are of those energies' mean size. Its outer atoms shift off their symmetric places, in patterns that lie within 0.02 eV a cell of one another. The film is taken to be this form of the crystal, though it may grow in another, or be amorphous.", "method": "Plane-wave PAW DFT in our DFT code. rev-vdW-DF2 made the structures and vibrations, from starts that learned potentials proposed, and r²SCAN+rVV10, optB88-vdW and RPBE are single points on those structures. optB88-vdW is close kin to rev-vdW-DF2, so their agreement shows little. RPBE has no dispersion, so it binds large fragments too weakly, to the slab and to each other. A star marks what is adsorbed. Energies are electronic, with no zero-point energy unless they say so. PET-MAD ran with D3 dispersion. The slab is W24Si60, with its lowest 48 atoms held, in a cell of 1.24 nm² by 27.5 Å, with a dipole correction. Its k-mesh is 2×2 shifted for structures and 3×3 for energies, which are extrapolated from a Gaussian smearing of 0.2 eV. Each energy had a search for lower electronic states. rev-vdW-DF2's also tested for a magnet, and the other methods have spin only where it found one. In a bond or a structure the slab's atoms are marked (s) and the layer's (l), and z is from the slab's highest atom under the layer alone. Atoms count as bonded within 1.22 times the sum of their covalent radii plus 0.1 Å, and hollows of different stacking aren't told apart. Wavenumbers are with the slab held still, so by the reduced mass the stretch of a bond to one of its atoms is too low, by up to about half where that atom is much the lighter. The layer is held still too, so the stretch of a heavy atom's bond to one of its light atoms can be several times too low. The layer's copies are spectators, and whatever the equation names is added to them. Every structure has that same count, which stay whole on the slab but are arranged anew, and its energy is taken against the layer alone, as its own search arranged it, which needn't be the lowest way. What is added can squeeze the spectators into the rest of a small cell, which can cost more than on a wide face at this coverage. Only a metal atom that is added, bare or in a complex, may bond to spectators, and not if one of its ligands is their like. Any other bond to one counts as another species, and so as another step. Whether such a layer would form, or last at a process's temperature, isn't tested here. Each reactant and product is at its lowest found, in a cell of its own with the whole layer. But SiH2I2* was sought by landing the free molecule, so a lower form may lie behind a barrier. A path may pass through such a form, and the values still count from the given one.", "the_layer_alone_in_rev-vdW-DF2": {"copies_by_their_bonds": {"N to 1 Si": 5}}, "search": "The learned potential PET-MAD began 18 scans and 40 guesses with the bonds half made, tried tops in 112 further arrangements of the spectators, and refined the lowest. DFT tried 2 of its lowest paths, and a lower one may exist. Moves between sites, of the spectators too, are taken to be faster than the step.", "known_errors": ["Against 15 barriers of small molecules on Ru, Rh, Ir and NiAl, derived from measurements (three are those of functionals that match molecular beams, one of them RPBE), the mean absolute error was 0.41 eV (46% of the mean size) in rev-vdW-DF2, 0.50 (55%) in r²SCAN+rVV10, 0.35 (39%) in optB88-vdW and 0.16 (18%) in RPBE. On average rev-vdW-DF2 put the 7 from the gas 0.56 eV (77%) too low, the 5 splittings on the surface 0.29 eV (31%) too low and the 3 recombinations 0.28 eV (22%) too high. In rev-vdW-DF2, 29 differences between them of over 0.2 eV (0.87 on average) were 58% off, and 86% had the right sign. So rev-vdW-DF2 missed our pass mark (0.2 eV and 25%, with differences under 50% off and 85% right in sign). RPBE met it. Trends between faces are barely tested. No measured case had a halogen, a precursor or a large ligand, or was on Mo or a silicide.", "That check is of clean faces. Among spectators only two values were checked, water's binding among O on Ru and CO's barrier to burning among O on Rh (with 0.44 of a layer, against the measured 0.5), and the mean absolute error was 0.18 eV (20% of the mean size) in rev-vdW-DF2, 0.33 (37%) in r²SCAN+rVV10, 0.18 (21%) in optB88-vdW and 0.27 (30%) in RPBE. These are too few for a pass.", "A lower arrangement may exist. A fragment that is no step's reactant has seldom had such a start.", "Of 161 random states and tops on covered faces, a search twice as long from another seed found one lower by over 0.1 eV for 29 (18%), by 1.12 eV at most, and only a higher one for 25. It found one for 1 of the 2 that had none.", "In 14 random cases with no spin in the narrower cells, VASP's r²SCAN+rVV10 gave the saddles' heights over their two ends within 0.008 eV of this program's on average (1.0% of their mean size), and 0.04 eV at worst."], "outcome": "The top is a saddle that was converged on DFT's forces, with a negative curvature along its mode. DFT relaxations from its two sides gave the structures before and after it. Those could stop at 0.05 eV/Å, so either may be a shelf and no true minimum.", "top_above_the_reactants_eV": {"covered": {"rev-vdW-DF2": 0.82, "r²SCAN+rVV10": 0.79, "optB88-vdW": 0.84, "RPBE": 2.18, "range": "1.39 eV, 120% of their mean size (0.05 eV without RPBE)"}, "clean": {"rev-vdW-DF2": 0.16, "r²SCAN+rVV10": 0.23, "optB88-vdW": 0.21, "RPBE": 0.33}}, "top_above_the_free_molecule_eV": {"covered": {"rev-vdW-DF2": 0.44, "r²SCAN+rVV10": 0.37, "optB88-vdW": 0.32, "RPBE": 2.43, "range": "2.11 eV, 237% of their mean size (0.12 eV without RPBE)", "signs": "agree"}, "clean": {"rev-vdW-DF2": -0.47, "r²SCAN+rVV10": -0.43, "optB88-vdW": -0.49, "RPBE": 0.51}}, "top_above_the_products_eV": {"covered": {"rev-vdW-DF2": 1.73, "r²SCAN+rVV10": 1.85, "optB88-vdW": 1.77, "RPBE": 2.0, "range": "0.27 eV, 15% of their mean size (0.12 eV without RPBE)"}, "clean": {"rev-vdW-DF2": 1.56, "r²SCAN+rVV10": 1.76, "optB88-vdW": 1.62, "RPBE": 1.77}}, "reaction_energy_eV": {"covered": {"rev-vdW-DF2": -0.92, "r²SCAN+rVV10": -1.06, "optB88-vdW": -0.93, "RPBE": 0.18, "range": "1.24 eV, 161% of their mean size (0.14 eV without RPBE)", "signs": "differ, but only by RPBE's"}, "clean": {"rev-vdW-DF2": -1.4, "r²SCAN+rVV10": -1.54, "optB88-vdW": -1.41, "RPBE": -1.44}}, "rise_of_the_top_from_the_clean_face_eV": {"rev-vdW-DF2": 0.91, "r²SCAN+rVV10": 0.8, "optB88-vdW": 0.8, "RPBE": 1.92, "range": "1.12 eV, 101% of their mean size (0.11 eV without RPBE)", "signs": "agree"}, "rates": {"about": "By transition-state theory, at kT/h over the highest in free energy of the top and the two sides, with no tunnelling, diffusion or count of equivalent paths. Where two fragments meet, a constant is per site, and is to be multiplied by both coverages. The adsorbate's atoms vibrate harmonically on a rigid slab, with imaginary modes and those under 50 cm⁻¹ raised to that, which understates the entropy of what is loosely bound. They leave out the layer's own vibrations and the entropy of its arrangements.", "°C": [200, 300, 400], "forward": {"rev-vdW-DF2_zero_point_change_to_the_top_eV": -0.04, "rev-vdW-DF2_prefactor_over_the_top_at_300_°C_per_s": "6.3e+11", "log10_rate_constant_per_s": {"rev-vdW-DF2": [3.5, 5.0, 6.0], "r²SCAN+rVV10": [3.8, 5.2, 6.2], "optB88-vdW": [3.3, 4.8, 5.8], "RPBE": [-11.1, -7.1, -4.2], "range": [14.9, 12.3, 10.4], "range_without_RPBE": [0.5, 0.4, 0.4]}}, "backward": {"rev-vdW-DF2_zero_point_change_to_the_top_eV": -0.04, "rev-vdW-DF2_prefactor_over_the_top_at_300_°C_per_s": "3.1e+12", "log10_rate_constant_per_s": {"rev-vdW-DF2": [-5.6, -2.4, -0.2], "r²SCAN+rVV10": [-6.8, -3.4, -1.0], "optB88-vdW": [-5.9, -2.7, -0.4], "RPBE": [-8.4, -4.8, -2.2], "range": [2.8, 2.4, 2.0], "range_without_RPBE": [1.2, 1.0, 0.8]}}, "from_the_gas": {"about": "Of an ideal gas that is trapped at every collision, and then either leaves or takes this step, on 15 sites a nm². It assumes a free way to where the path begins, which may be a ready hole in the layer, so the real chance may be orders of magnitude lower.", "collisions_per_site_and_s_at_10_Pa": [4800.0, 4400.0, 4000.0], "log10_chance_per_collision_if_the_way_in_is_free": {"rev-vdW-DF2": [-9.9, -8.9, -8.2], "r²SCAN+rVV10": [-9.1, -8.2, -7.6], "optB88-vdW": [-8.5, -7.8, -7.2], "RPBE": [-31.1, -26.4, -23.1], "range": [22.6, 18.6, 15.9], "range_without_RPBE": [1.4, 1.1, 1.0]}}}, "in_rev-vdW-DF2": {"apart": {"SiH2I2*": "it lies clear of the slab", "I*": "I to 1 Si", "SiH2I*": "Si to 1 Si"}, "along_the_path": {"before": {"eV_against_the_top_on_the_structures_mesh": -0.32, "parting_Si2–I5_Å": 2.45, "bonded": "it lies clear of the slab"}, "top": {"eV_against_the_top_on_the_structures_mesh": 0.0, "parting_Si2–I5_Å": 2.81, "bonded": "Si to 1 Si"}, "after": {"eV_against_the_top_on_the_structures_mesh": -0.56, "parting_Si2–I5_Å": 3.82, "bonded": "Si to 1 Si; I to 1 Si"}}, "at_the_top": {"bonds_to_the_slab_Å": {"Si2–Si(s)": [2.43]}, "own_bonds_Å": {"I1–Si2": 2.57, "Si2–H3": 1.54, "Si2–H4": 1.49, "Si2–I5": 2.81}, "bader_charge_e": -0.43, "bader_charges_e": {"I1": -0.5, "Si2": 1.71, "H3": -0.6, "H4": -0.63, "I5": -0.41}, "work_function_eV": {"the_layer_alone": 3.69, "with_it": 4.64}, "wavenumbers_cm-1": "7 26 38 58 69 92 153 158 315 401 672 742 826 1838 2158", "to_the_nearest_spectators_Å": ["H4–H(l) 2.59", "Si2–H(l) 2.90", "I1–H(l) 3.04"], "structure_Å": "I1 0.00 0.00 4.55; Si2 0.02 0.87 2.13; H3 0.66 -0.42 1.59; H4 1.11 1.89 2.16; I5 -2.16 2.54 2.67; Si(s) -0.94 1.11 -0.09; H(l) 3.67 1.54 2.31; H(l) -2.41 -0.66 1.77; H(l) 0.91 -2.36 2.87"}}, "notes": ["The two faces' tops are bound in unlike ways, so their difference includes a change of path.", "In RPBE the reactant lies above the free molecule at this structure, so barriers and rates from that state mean little there."], "doubts": ["Some of these results are doubtful; see the notes after them."], "notes_on_the_results": {"doubts": ["In rev-vdW-DF2 1 of 5 starts of SiH2I* on the clean face didn't stay as they were. The lowest of those became SiH2* + I*, 0.48 eV below the given state, which may be short-lived.", "On a rigid slab the saddle has no imaginary mode, so its lowest one is left out of the rates."]}, "run_times": ["a search for a fragment's layers with the learned potential PET-MAD (165 atoms): 5,395 s on 16 vCPUs (AMD EPYC).", "anneals by molecular dynamics, and relaxations with a learned potential, and not DFT (129 atoms): 86 s on one shared H100.", "relaxations with a learned potential, and not DFT (129 atoms): 1 s on one shared H100.", "rev-vdW-DF2 relaxation of a slab in our DFT code, 5 runs (129 atoms): 134 to 363 s each on 16 vCPUs (AMD EPYC).", "rev-vdW-DF2 single point on a slab in our DFT code, with a search for lower electronic states, 4 runs (129 to 134 atoms): 40 to 478 s each on 16 vCPUs (AMD EPYC, Intel Xeon).", "a search for a fragment's poses with the learned potential PET-MAD (89 atoms): 413 s on 16 vCPUs (AMD EPYC).", "a search for a step's saddles with the learned potential PET-MAD, 2 runs (89 to 134 atoms): 1,742 to 2,963 s each on 16 vCPUs (AMD EPYC, Intel Xeon).", "a search for a fragment's poses among spectators with the learned potential PET-MAD (134 atoms): 552 s on 16 vCPUs (AMD EPYC).", "rev-vdW-DF2 search for a saddle and its ends in our DFT code, with the learned potential PET-MAD choosing the steps (134 atoms): 1,002 s on 16 vCPUs (AMD EPYC).", "r²SCAN+rVV10 single point on a slab in our DFT code, with a search for lower electronic states, 2 runs (129 to 134 atoms): 128 to 142 s each on 16 vCPUs (AMD EPYC).", "optB88-vdW single point on a slab in our DFT code, with a search for lower electronic states, 2 runs (129 to 134 atoms): 52 to 88 s each on 16 vCPUs (AMD EPYC, Intel Xeon).", "RPBE single point on a slab in our DFT code, with a search for lower electronic states, 2 runs (129 to 134 atoms): 35 to 49 s each on 16 vCPUs (AMD EPYC).", "rev-vdW-DF2 force constants of an adsorbate by finite differences in our DFT code (134 atoms): 370 s on 16 vCPUs (AMD EPYC)."]}